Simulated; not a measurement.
{"formula": "NdBiO4", "space_group": "P2/c", "property": "refractive index and optical absorption", "method": {"name": "r²SCAN by independent particles, moved to HSE06's gap, without excitons, local fields, phonons or spin–orbit coupling", "program": "our DFT code", "known_error": "We have no test with 4f electrons held in the core, and in our tests on 54 other crystals with direct gaps over 1.2 eV, it missed the refractive index measured below the gap by 3% on average."}, "notes": ["If p, d or f levels of Bi form a band edge, spin–orbit coupling mixes them, which can brighten a weak or forbidden transition, though not one that parity forbids, and can shrink the spread between polarisations. The 4f electrons of Nd are held in the core, so every transition from or to them is missing, and the real crystal can absorb light below these onsets.", "The onsets share the error of HSE06's gap. In our tests on six semiconductors with 4f electrons in the core, HSE06's gap was narrower than the measured one, mostly an edge of absorption, by 0.35 eV on average and by up to 0.6.", "The remaining notes are on the crystal's structure and ground state.", "Nd is calculated as trivalent, with its 4f electrons held in the core, so their moment and levels are left out. Its PAW file is pslibrary's, regenerated with an added f projector that was set by agreement with VASP.", "The gap in r²SCAN is typically 20 to 30% too narrow, by our tests.", "The ground state's values with spin–orbit coupling are our DFT code's without it, plus the changes that VASP finds in r²SCAN, since our DFT code can't add it with our PAW files that hold 4f electrons in the core."], "values": {"refractive_index_at_long_wavelengths": 2.23, "electronic_permittivity": 4.98, "refractive_index_at_589_nm": 2.42, "refractive_index_at_589_nm_by_polarisation": {"along b": 2.4, "nearly perpendicular to the ab plane": 2.42, "at 5° from a": 2.45}, "birefringence_at_long_wavelengths": 0.072, "birefringence_at_589_nm": 0.058, "abbe_number": null, "onset_of_direct_absorption_at_1_per_μm_eV": 2.27, "onset_above_band_gap_eV": 0.1, "onset_of_direct_absorption_at_10_per_μm_eV": 2.95, "direct_absorption_at_589_nm_per_μm": 0, "efficiency_of_an_ideal_solar_cell_0.5_μm_thick_by_direct_absorption_percent": 15.6}, "structure": {"cell": {"a": 5.391, "b": 5.678, "c": 5.611, "beta": 95.4}, "sites": [["Nd", "2e", 0, 0.2315, 0.25], ["Bi", "2f", 0.5, 0.7012, 0.25], ["O", "4g", 0.2489, 0.0713, 0.5868], ["O", "4g", 0.262, 0.4477, 0.9829]], "relaxed_in": "r²SCAN", "starting_structure": "a calculated one from the Open Quantum Materials Database"}, "ground_state": {"method": "r²SCAN", "program": "our DFT code", "energy_above_hull_meV_per_atom": 6, "magnetic_order_without_4f_moments": "none"}, "notes_on_the_results": {"notes": ["Every transition is moved up by 0.95 eV, which makes the least direct gap 2.24 eV, as in HSE06. The band gap in HSE06 is 2.17 eV, and without phonons nothing is absorbed between the two.", "The transition across r²SCAN's least direct gap, at Γ, is weak: its Kane energy 2|p|²/m is 0.61 eV, as a mean over polarisations. The first transition at that point whose mean Kane energy is 1 eV or more lies 0.22 eV higher.", "Some polarisation reaches 1 per μm at 2.24 eV, and at 2.46 eV all of them do, a spread of 0.23 eV. The first polarisation lies at 30° from c and the last at 32° from a, 87° apart.", "Up to 9 eV, the mean ε₂, smoothed by 0.1 eV, has peaks of 3.9 at 4.4 eV and 3.3 at 7.1 eV.", "The mean index rises by 0.2066 from 656 to 486 nm, for an Abbe number of 6.9, which doesn't count, since the crystal absorbs at or near those wavelengths.", "Sunlight (AM1.5G) offers 11.2 mA/cm² above the band gap of 2.17 eV, of which a film 500 nm thick on a mirror, with no reflection at its front, absorbs 9.1 by direct transitions. With only the radiative loss of a perfect absorber with that gap, a film's efficiency would be 15.6%.", "The remaining notes are on the crystal's structure and ground state.", "The crystal lies 6 meV per atom above another structure of this formula, one built by analogy with a form of PrBiO₄, in space group P2_1/c."]}, "run_times": {"this_property": ["Our DFT code, HSE06 single point with band energies (12 atoms, 90 k-points, bands at 6 k-points): 4.4 min on 16 vCPUs (Intel Xeon).", "Our DFT code, r²SCAN single point with independent-particle optics (12 atoms, 96 k-points, 48-point k-mesh for the optics, 97 bands, k·p interpolation between the k-points): 81 s on 4 vCPUs (Intel Xeon).", "Our DFT code, r²SCAN single point with independent-particle optics (12 atoms, 96 k-points, 1 k-point for the optics, 27 empty bands): 33 s on 4 vCPUs (Intel Xeon).", "Together these used 77 vCPU-minutes."]}}